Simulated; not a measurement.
{"formula": "CaAg3F12", "space_group": "R-3c", "property": "relaxed structure and formation energy", "method": {"name": "r²SCAN", "program": "dft", "known_error": "On oxides and halides in our tests, it missed measured formation enthalpies by 0.07 eV per atom and volumes by 1% on average. Its competing phases and elements may have used any of our builds. Put on one zero, their energies agreed within 0.13 meV per atom in nine of ten, but about one magnetic run in fifty ended in another state."}, "notes": ["The hull is built from a list of measured and predicted phases of these elements, in the same method. Most of those were relaxed by a learned potential and then loosely by DFT, which in a few left the potential's cell as it was.", "In our tests the cohesive energies of 22 transition metals missed by 0.4 eV per atom on average, and a compound carries its elements' errors in proportion.", "The states at the Fermi level are averaged over about 0.1 eV.", "A label such as F1 counts that element's sites, in the structure's order.", "The formation energy is relative to fcc Ag, fcc Ca and F₂ molecules.", "Our list of phases has no other structure of this formula, so none was compared.", "Without a U, r²SCAN can turn an insulating oxide or halide with moments into a metal.", "r²SCAN can give a metal moments that are too large, or that the real one lacks, and can choose the wrong order."], "caution": "Some of these results are doubtful; see the notes after them.", "values": {"formation_energy_eV_per_atom": -1.601, "energy_above_hull_meV_per_atom": 96, "cohesive_energy_eV_per_atom": 2.93, "band_gap_eV": 0.0, "states_at_fermi_level_per_eV_per_atom": 0.79, "unenhanced_sommerfeld_coefficient_mJ_per_K2_per_mol_of_atoms": 1.85, "density_g_per_cm3": 3.7, "volume_Å3_per_atom": 16.6, "magnetic_order": "ferromagnetic", "kind_of_order_is_decided_in_this_method": false, "net_moment_μB_per_formula_unit": 1.0, "dimensions_of_bonding": 3, "is_polar": false, "nearest_neighbours_Å": {"Ag–F": 1.89, "Ca–F": 2.23}, "neighbours": {"Ag": "4 F (2 at 1.89 and 2 at 1.92 Å) [AgF₄ square]", "Ca": "6 F at 2.23 Å [CaF₆ octahedron]", "F1": "1 Ag at 1.89 Å", "F2": "1 Ag at 1.92 Å and 1 Ca at 2.23 Å"}, "shortest_distances_of_other_pairs_Å": {"Ag–Ca": 3.81}, "lowest_mixture_of_other_formulas": [{"formula": "CaAg2F8", "space_group": "P4/mcc", "share_of_atoms": 0.688, "formation_energy_eV_per_atom": -2.041, "structure_is_by_analogy": true}, {"formula": "AgF3", "space_group": "R-3c", "share_of_atoms": 0.25, "formation_energy_eV_per_atom": -1.162, "structure_is_from": "our own calculations"}, {"formula": "F2", "space_group": "C2/c", "share_of_atoms": 0.062, "formation_energy_eV_per_atom": -0.048, "structure_is_from": "the Materials Project"}], "energy_above_that_mixture_meV_per_atom": 96}, "structure": {"cell": {"a": 11.001, "c": 15.202}, "sites": [["Ag", "18e", 0.3463, 0, 0.25], ["Ca", "6b", 0, 0, 0], ["F", "36f", 0.0343, 0.5111, 0.9145], ["F", "36f", 0.0686, 0.1932, 0.5805]], "relaxed_in": "r²SCAN", "before_relaxation": {"source": "a calculated one from the Alexandria database", "space_group": "R-3c", "cell": {"a": 11.232, "c": 15.808}, "sites": [["Ag", "18e", 0.3511, 0, 0.25], ["Ca", "6b", 0, 0, 0], ["F", "36f", 0.0308, 0.5068, 0.9153], ["F", "36f", 0.0723, 0.1922, 0.5798]]}}, "notes_on_the_results": {"notes": ["DFT reaches this structure both by itself and after a learned potential has taken the relaxation's first steps. No distortion of lower symmetry was looked for, except any that an order of spins or orbitals brings, so the crystal may be unstable against one.", "A rougher run with slight opposed spins ended close enough in energy to parallel spins that those may not be the lowest, so the kind of order isn't decided.", "Through its 4 F, Ag shares corners with 2 Ca. Through its 6 F, Ca shares corners with 6 Ag.", "Any gap is under 0.05 eV. Its Fermi level lies less than 0.1 eV below a gap of about 2.1 eV, with 2 holes between them for every 32 atoms."]}, "run_times": {"relaxation_and_ground_state": ["The learned potential PET-MAD, first guess at the structure, which DFT may not use (32 atoms): 15 s on 4 vCPUs (AMD EPYC).", "r²SCAN single point, 2 runs (32 atoms): 21 s (54 k-points, light settings) and 27 s (3×3×3 k-mesh, spin-polarised) on 4 vCPUs.", "r²SCAN single point, 10 runs: from 11 s (32 atoms, 3×3×3 k-mesh, spin-polarised) to 42 s (64 atoms, 32 k-points, spin-polarised, light settings) on 16 vCPUs, summing to 3.7 min.", "r²SCAN relaxation, 3 runs (32 atoms): from 18 s (32 k-points, spin-polarised, 5 steps) to 44 s (80 k-points, spin-polarised, 8 steps) on 16 vCPUs (AMD EPYC), summing to 83 s.", "r²SCAN single point with band energies, 2 runs (32 atoms, 196 k-points, spin-polarised): 23 s (bands at 22 k-points) and 57 s (bands at 72 k-points) on 16 vCPUs (AMD EPYC).", "Together these used 1.8 vCPU-hours."]}}